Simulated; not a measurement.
{"formula": "Cr2SiB2", "space_group": "Cmmm", "property": "orbital make-up of the electronic states", "method": {"name": "r²SCAN, with Löwdin's projections of the states", "program": "our DFT code", "known_error": "In our tests on 61 crystals, our DFT code and VASP agreed within 0.05 eV on a centre and 1 point on a share nine times in ten, but another choice of orbitals often changes a share by 10 to 60% of itself, and typically moves a centre by 0.1 eV, or by 0.3 for an early metal's d and 0.7 for a metal's p."}, "notes": ["Our DFT code projects the states on free atoms' orbitals, made orthogonal by Löwdin's method, and our own script averages over energy, so counts and shares are approximate.", "A shell's centre is the mean energy of the middle 80% of its filled states, over all its element's atoms, and its marks are the means around their 10% and 90% points. Its count includes its share of the bonds, so a formally empty shell has one too.", "Energies are from the Fermi level, and states are counted down to −17 eV. A shell may have gaps between its marks, so its centre is a mean and needn't be a level. Weight in a distant band can pull a mark far out, and the centre too.", "Densities of states are of both spins, and are converged to about 5%, except beside narrow peaks and in dips. Those at the Fermi level are averaged over about 0.1 eV, so beside a steep edge they take in its tail.", "The rest of the states lies in shells that aren't named, such as most elements' outer s, or in no orbital, as between the atoms. Most metals' empty p shells aren't projected on, so their neighbours' counts and shares take in part of that weight.", "The remaining notes are on the crystal's structure and ground state.", "r²SCAN puts the magnetic metals Cr, Fe and Co too low in energy beside many of their compounds, so one that has been made can seem unstable, most of all where that element is among its competing phases."], "structure": {"cell": {"a": 2.899, "b": 10.392, "c": 2.903}, "sites": [["Cr", "4i", 0, 0.1389, 0], ["Si", "2c", 0.5, 0, 0.5], ["B", "4j", 0, 0.2957, 0.5]], "relaxed_in": "r²SCAN", "starting_structure": "a calculated one, made by putting other elements into a structure from the Materials Project or the Crystallography Open Database and relaxing it with the learned potential PET-OMat"}, "values": {"filled_shells": {"Cr 3d": {"electrons_per_atom": 5.4, "centre_eV": -2.7, "lower_mark_eV": -7.2, "upper_mark_eV": -0.6}, "Si 3p": {"electrons_per_atom": 2.5, "centre_eV": -5.65, "lower_mark_eV": -10.2, "upper_mark_eV": -2.3}, "B 2p": {"electrons_per_atom": 2.6, "centre_eV": -6.16, "lower_mark_eV": -11.0, "upper_mark_eV": -2.8}}, "states_at_the_fermi_level_per_eV_per_atom": 0.29, "mean_states_per_eV_per_atom_in_ranges_from_the_fermi_level": {"−1.5 to 0 eV": 0.66, "−0.3 to 0 eV": 0.29, "0 to 0.3 eV": 0.28, "0 to 1.5 eV": 0.53}, "shares_at_the_fermi_level_percent": {"Cr 3d": 91, "B 2p": 5, "Si 3p": 3, "the rest": 1}, "states_at_the_fermi_level_per_eV_per_atom_of_its_element": {"Cr 3d": 0.65, "Si 3p": 0.049, "B 2p": 0.033}}, "ground_state": {"method": "r²SCAN", "program": "our DFT code", "energy_above_hull_meV_per_atom": 30, "magnetic_order": "none"}, "notes_on_the_results": {"notes": ["Within 1.5 eV of the Fermi level the density of states, per eV and atom and averaged over about 0.1 eV, is highest (1.18) at the upper end of that range. Within 1.5 eV of the Fermi level it is lowest (0.24) at +0.45 eV."]}, "run_times": {"this_property": ["Our DFT code, r²SCAN single point with density of states (5 atoms, 2,028 k-points, 23×23×23 k-mesh for the density of states): 15 s on 16 vCPUs (AMD EPYC)."]}}